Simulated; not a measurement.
{"formula": "Rb3LaPu2O9", "space_group": "P3m1", "property": "refractive index and optical absorption", "method": {"name": "r²SCAN by independent particles, moved to HSE06's gap, without excitons, local fields, phonons or spin–orbit coupling", "program": "dft", "known_error": "We have no test on magnets, and in our tests on 54 other crystals with direct gaps over 1.2 eV, it missed the refractive index measured below the gap by 3% on average."}, "notes": ["Spin–orbit coupling, which is left out, splits a partly filled f shell, and may change the gap and this spectrum markedly.", "The onsets share the error of HSE06's gap. We have no test on such magnets, and in our tests on four magnetic dioxides of actinides HSE06 missed the measured gap by 0.3 eV on average.", "The remaining notes are on the crystal's structure and ground state.", "A partly filled 5f shell has several states in r²SCAN, and a calculation can end in one that is up to 0.1 eV per atom above the lowest, with another gap and another ranking of the magnetic orders. An order of the 5f electrons can distort a crystal far more here than it really does: in our tests it strained a cubic one by 3.5%.", "r²SCAN puts the filled 5f levels of plutonium too high and the empty ones too low, so the real gap may be much wider than r²SCAN's, as it was by 1.5 to 2 eV in our tests of three dioxides.", "With spin–orbit coupling a gap in r²SCAN is usually too narrow, so it needn't be nearer the real one than the gap without.", "r²SCAN can choose the wrong magnetic order, or give one to a crystal that really has none."], "caution": "Some of these results are doubtful; see the notes after them.", "structure": {"cell": {"a": 6.192, "c": 7.596}, "sites": [["Rb", "1a", 0, 0, 0], ["Rb", "1b", "1/3", "2/3", 0.3343], ["Rb", "1c", "2/3", "1/3", 0.6649], ["La", "1a", 0, 0, 0.4952], ["Pu", "1b", "1/3", "2/3", 0.8422], ["Pu", "1c", "2/3", "1/3", 0.163], ["O", "3d", 0.1827, 0.8173, 0.6906], ["O", "3d", 0.4911, 0.5089, 0.9934], ["O", "3d", 0.8222, 0.1778, 0.3167]], "relaxed_in": "r²SCAN", "starting_structure": "a calculated one from the Alexandria database"}, "values": {"refractive_index_at_long_wavelengths": 2.13, "electronic_permittivity": 4.54, "refractive_index_at_589_nm": 2.25, "refractive_index_at_589_nm_by_polarisation": {"across c": 2.25, "along c": 2.26}, "birefringence_at_long_wavelengths": 0.009, "birefringence_at_589_nm": 0.012, "abbe_number": null, "onset_of_direct_absorption_at_1_per_μm_eV": 2.87, "onset_above_band_gap_eV": 0.35, "onset_of_direct_absorption_at_10_per_μm_eV": 2.9, "direct_absorption_at_589_nm_per_μm": 0, "efficiency_of_an_ideal_solar_cell_0.5_μm_thick_by_direct_absorption_percent": 4.9}, "ground_state": {"method": "r²SCAN", "program": "dft", "energy_above_hull_meV_per_atom": 52, "magnetic_order": "ferrimagnetic"}, "notes_on_the_results": {"notes": ["Every transition is moved up by 1.81 eV, which makes the least direct gap 2.87 eV, as in HSE06. The band gap in HSE06 is 2.52 eV, and without a phonon or the flip of a spin nothing is absorbed between the two.", "The transition across r²SCAN's least direct gap, at K, is forbidden or nearly so: its Kane energy 2|p|²/m is under 0.01 eV. No transition at that point up to 3.0 eV higher has a mean Kane energy of 1 eV. But absorption is strong just above that gap, so the transition across the least direct gap doesn't describe the edge.", "Up to 10 eV, the mean ε₂, smoothed by 0.1 eV, has 7 peaks, of which the lowest in energy and the most prominent are 2.4 at 3.1 eV, 4.2 at 4.9 eV, 5.3 at 6.9 eV and 5.0 at 8.1 eV.", "The mean index rises by 0.1382 from 656 to 486 nm, for an Abbe number of 9.1, which doesn't count, since with the flip of a spin the crystal could absorb some of that light across its band gap.", "Sunlight (AM1.5G) offers 5.9 mA/cm² above the band gap of 2.52 eV, of which a film 500 nm thick on a mirror, with no reflection at its front, absorbs 2.4 by direct transitions. With only the radiative loss of a perfect absorber with that gap, a film's efficiency would be 4.9%. That is as uncertain as the absorption near the edge.", "The shift exceeds the gap that it corrects, so the strength of the absorption near the edge is uncertain. Where that absorption is strong, the index is uncertain too, even at long wavelengths. In a magnet one shift for all transitions is crude, and those within an ion's own shell, which colour many such crystals, are missing. With Pu, spin–orbit coupling could lower the edge by anything from almost nothing to about 1.2 eV, and no value from this spectrum is corrected for that. If p, d or f levels of Pu form a band edge, spin–orbit coupling mixes them, which can brighten a weak or forbidden transition, though not one that parity forbids. r²SCAN misplaces the f levels of La and Pu, so the transitions from or to them are unreliable.", "The remaining notes are on the crystal's structure and ground state.", "The crystal's relaxation began in space group P-3m1 with 15 atoms in the primitive cell, and didn't keep that symmetry.", "The ground state's moments on plutonium are the spins alone, without the orbital moments that spin–orbit coupling brings. The real moments on plutonium, and their order, may be quite different, or they may vanish.", "Against the structure on which the magnetic orders were first compared, the lowest one's relaxation shifts atoms by up to 0.11 Å."]}, "run_times": {"this_property": ["HSE06 single point with band energies, 2 runs (15 atoms, 36 k-points, bands at 4 k-points, spin-polarised): 5.0 to 9.1 min each on 16 vCPUs (Intel Xeon).", "PBEsol+U single point, 2 runs (15 atoms, 18 k-points, spin-polarised): 21 to 24 s each on 4 vCPUs (Intel Xeon).", "PBEsol+U search for the lowest filling of the orbitals (15 atoms, 18 k-points, spin-polarised, light settings): 3.9 min on 4 vCPUs (Intel Xeon).", "r²SCAN single point with independent-particle optics, 2 runs (15 atoms, 144 k-points, spin-polarised): 3.4 min (1 k-point for the optics, 57 empty bands) and 36 min (88 empty bands, k·p interpolation between the k-points) on 4 vCPUs (Intel Xeon).", "Together these used 6.7 vCPU-hours."]}}